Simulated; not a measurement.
{"formula": "SiS2", "space_group": "P2_1/c", "property": "point defect", "of": {"defect": "Mn on Si's site", "site": ["Si", "4e", 0.1966, 0.1294, 0.6645]}, "method": {"name": "HSE06 supercell at one k-point, with the atoms held where r²SCAN left them after a search in PBEsol, and corrected for its size", "program": "VASP 6.6.1, with our DFT code for the band gap and the permittivities, and pydefect 0.10.1 for the correction", "known_error": "Twelve levels of V to Ni in five semiconductors, none an oxide or halide, lay 0.2 eV too near the valence band on average and up to 0.75."}, "notes": ["Only the nearest neighbours are listed, so longer bonds may be left out.", "The remaining notes are on the crystal's structure and ground state.", "The gap in r²SCAN is typically 20 to 30% too narrow, by our tests."], "caution": "Some of these results are doubtful; see the notes after them.", "structure": {"cell": {"a": 7.39, "b": 7.52, "c": 15.081, "beta": 101.89}, "sites": [["Si", "4e", 0.0591, 0.1406, 0.3365], ["Si", "4e", 0.1966, 0.1294, 0.6645], ["Si", "4e", 0.3653, 0.1295, 0.0009], ["S", "4e", 0.0863, 0.611, 0.9036], ["S", "4e", 0.0894, 0.1276, 0.921], ["S", "4e", 0.2242, 0.6228, 0.2308], ["S", "4e", 0.2554, 0.1409, 0.2495], ["S", "4e", 0.4054, 0.1372, 0.5843], ["S", "4e", 0.4143, 0.6184, 0.5713]], "relaxed_in": "r²SCAN", "starting_structure": "a calculated one from the Materials Project"}, "values": {"host_band_gap_eV": 3.86, "stable_charges": [1, 0, -1, -2], "further_charges_may_be_stable": true, "transition_levels": [{"charges": "+1/0", "above_valence_band_eV": 0.11, "below_conduction_band_eV": 3.75}, {"charges": "0/-1", "above_valence_band_eV": 1.32, "below_conduction_band_eV": 2.54}, {"charges": "-1/-2", "above_valence_band_eV": 2.54, "below_conduction_band_eV": 1.32}]}, "ground_state": {"method": "r²SCAN", "program": "our DFT code", "energy_above_hull_meV_per_atom": 18, "magnetic_order": "none"}, "notes_on_the_results": {"notes": ["Charges from +3 to −3 were calculated, in a supercell of 72 atoms whose images lie 10.5 Å apart. There, at one mean-value k-point, away from Γ, VASP relaxed 42 defect structures with PBEsol, and then, with r²SCAN, the best at each charge that the defect held. A relaxation stops, often at its first step in the second functional, once it is predicted to gain under 4 meV more in the first or 8 meV in the second, and that gain is counted. One that runs out of steps may have up to 50 meV left. The size correction (after Kumagai and Oba) uses a static permittivity of 5.5 to 6.4 by axis. Of three sites it is on the one that is lowest at a charge of +3, by 0.05 and 0.10 eV in PBEsol. Its other charges were started only there, and on another site its levels may differ.", "VASP then ran HSE06 on six of the defect's structures and on the perfect cell, with the atoms held. Those are the states that were stable in r²SCAN or might become so, with any other spin that lay lowest in PBEsol but that neither of the two could hold, and the hybrid hasn't tested any other charge. The valence-band top is the perfect cell's highest level, moved by r²SCAN's step from its k-point to the true top, and the gap of 3.9 eV is HSE06's by our DFT code.", "As the Fermi level rises through the gap, the defect's charge goes from +1 to 0, then −1, then −2. (+1/0) lies 0.11 eV above the valence-band top and 3.75 eV below the conduction-band bottom. (0/−1) lies 1.32 eV above the valence-band top and 2.54 eV below the conduction-band bottom. (−1/−2) lies 2.54 eV above the valence-band top and 1.32 eV below the conduction-band bottom.", "Counting from the valence-band top, the study from r²SCAN's energies, in the same gap, has (+1/0) at 0.62 eV; (0/−1) at 1.74 eV; (−1/−2) at 2.87 eV.", "At a charge of +1, with two unpaired electrons and 78% of the atoms' spin on one Mn, it has 4 S at 2.13 Å, where Si had 4 S at 2.14 Å. At a charge of 0, with three unpaired electrons and 86% of the atoms' spin on one Mn, it has 4 S at 2.20 to 2.23 Å, where Si had 4 S at 2.14 Å. At a charge of −1, with four unpaired electrons and 95% of the atoms' spin on one Mn, it has 4 S at 2.27 to 2.31 Å, where Si had 4 S at 2.14 Å. At a charge of −2, with five unpaired electrons and 97% of the atoms' spin on one Mn, it has 4 S at 2.40 Å and 1 Si at 2.81 Å, where Si had 4 S at 2.14 Å and 1 Si at 2.77 Å.", "In HSE06 some of the charge is in a band at a charge of −3, so that state is left out.", "At a charge of +3 the run of a structure that isn't among the stable ones in r²SCAN didn't finish soundly, and is left out.", "Where Mn has a partly filled d or f shell, its levels are less sure, since its structures and spins come from semilocal functionals, and a hybrid too can misplace such a shell. At a charge of +3 a state with four unpaired electrons lay lowest in PBEsol, but had some of its charge in a band. So the one that was kept, with no unpaired electrons, may be an excited state, and that charge more stable than it seems.", "The level (+1/0) lies so near the valence-band top that the charge +1 may not be stable. HSE06 often makes so wide a gap too narrow, by a few tenths of an eV or, in the widest, by over 2 eV, so levels may lie further from one edge or both than is given, and one just inside the true gap may be missed.", "The remaining notes are on the crystal's structure and ground state.", "The crystal lies 18 meV per atom above another structure of this formula, one built by analogy with a form of GeS₂, in space group P2_1/c too, whose strongest bonds, judged by their lengths, form layers.", "Another structure of this formula, a measured one (COD 1010272) in space group Ibam, whose strongest bonds, judged by their lengths, form chains, lies 16 meV per atom below the crystal."]}, "run_times": {"this_property": ["Our DFT code, r²SCAN single point (36 atoms, 12 k-points): 10 s on 4 vCPUs (AMD EPYC).", "Our DFT code, HSE06 single point with band energies (36 atoms, 9 k-points, bands at 1 k-point): 1.7 min on 32 vCPUs (AMD EPYC).", "Our DFT code, r²SCAN single point with band energies (36 atoms, 24 k-points, bands at 4 k-points): 14 s on 16 vCPUs (AMD EPYC).", "Our DFT code, r²SCAN DFPT Γ-point phonons, permittivity and Born charges with their ground state (36 atoms, 12 k-points, further k-points of its own for the field's response): 2.0 min on 16 vCPUs (AMD EPYC).", "pydefect, finite-size charge corrections, 49 runs: 2 to 4 s each on 4 vCPUs (AMD EPYC), summing to 2.0 min.", "Its runs, timed or not, include those on the perfect crystal, and the semilocal search for the defect's structures."]}}